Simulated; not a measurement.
{"formula": "W2MoS6", "space_group": "P3m1", "property": "electronic permittivity and Born charges", "method": {"name": "HSE06 perturbation theory, with the ions held, on the structure from r²SCAN+rVV10", "program": "dft", "known_error": "In our tests of HSE06 on 19 crystals without moments, the electronic permittivity was typically 2% from the measured one, and at worst 35% too low."}, "notes": ["The indices and the reflectance, at normal incidence, hold well below the gap and above the vibrations, and the polarisability is by Clausius and Mossotti's relation. A single permittivity is a mean over directions, and the single index and the reflectance follow from the mean electronic permittivity. The principal indices are listed lowest first, and the birefringence is their spread.", "Tensors have x along a and y in the plane of a and b, and a Born tensor is that of the atom at its site's listed position, with a row for each direction of the field. An element's sites are numbered in the structure's order.", "The structure's stability wasn't tested in HSE06.", "The values leave out spin–orbit coupling."], "caution": "Some of these results are doubtful; see the notes after them.", "structure": {"cell": {"a": 3.17, "c": 19.295}, "sites": [["W", "1a", 0, 0, 0], ["W", "1b", "1/3", "2/3", 0.3237], ["Mo", "1a", 0, 0, 0.6467], ["S", "1a", 0, 0, 0.2427], ["S", "1a", 0, 0, 0.4047], ["S", "1b", "1/3", "2/3", 0.081], ["S", "1b", "1/3", "2/3", 0.566], ["S", "1b", "1/3", "2/3", 0.7274], ["S", "1b", "1/3", "2/3", 0.919]], "relaxed_in": "r²SCAN+rVV10", "starting_structure": "a calculated one from the Alexandria database"}, "values": {"electronic_permittivity": 10.1, "refractive_index": 3.18, "principal_refractive_indices": [2.158, 3.588, 3.588], "birefringence": 1.429, "reflectance_below_the_gap": 0.272, "electronic_polarisability_Å3_per_formula_unit": 30.2, "electronic_permittivity_tensor": [[12.9, 0, 0], [0, 12.9, 0], [0, 0, 4.66]], "born_charges_e": [{"site": "W1", "mean": -0.42, "tensor": [[-0.5, 0, 0], [0, -0.5, 0], [0, 0, -0.24]]}, {"site": "W2", "mean": -0.44, "tensor": [[-0.52, 0, 0], [0, -0.52, 0], [0, 0, -0.28]]}, {"site": "Mo", "mean": -0.78, "tensor": [[-1.0, 0, 0], [0, -1.0, 0], [0, 0, -0.35]]}, {"site": "S1", "mean": 0.22, "tensor": [[0.26, 0, 0], [0, 0.26, 0], [0, 0, 0.14]]}, {"site": "S2", "mean": 0.22, "tensor": [[0.26, 0, 0], [0, 0.26, 0], [0, 0, 0.13]]}, {"site": "S3", "mean": 0.21, "tensor": [[0.25, 0, 0], [0, 0.25, 0], [0, 0, 0.13]]}, {"site": "S4", "mean": 0.4, "tensor": [[0.5, 0, 0], [0, 0.5, 0], [0, 0, 0.2]]}, {"site": "S5", "mean": 0.39, "tensor": [[0.5, 0, 0], [0, 0.5, 0], [0, 0, 0.17]]}, {"site": "S6", "mean": 0.21, "tensor": [[0.25, 0, 0], [0, 0.25, 0], [0, 0, 0.11]]}]}, "ground_state": {"method": "r²SCAN+rVV10", "program": "dft", "energy_above_hull_meV_per_atom": 8, "magnetic_order": "none"}, "notes_on_the_results": {"notes": ["Those differ slightly, which adds to the error of any difference between the runs, and can by itself fail a check.", "The field's k-mesh was a little too coarse. So HSE06's response is corrected by two thirds of the change that r²SCAN shows from that mesh to a converged one, since HSE06's electronic permittivity changed by about that share in our tests. Uncorrected, the mean electronic permittivity is 9.99.", "Where the gap without exact exchange is narrow or closed, as it is here, HSE06's electronic permittivity can be far off.", "The remaining notes are on the crystal's structure and ground state.", "In a separate calculation of its elastic constants at 0 K, a strain lowered the structure's energy, so it came out mechanically unstable. These values are for it undistorted.", "At its size, the gap in r²SCAN+rVV10 is typically 20 to 40% too narrow, by our tests, and can be under half the real one."]}, "run_times": {"this_property": ["HSE06 single point (9 atoms, 36 k-points): 10 s on 16 vCPUs (AMD EPYC).", "HSE06 DFPT permittivity and Born charges with their ground state (9 atoms, 36 k-points): 3.0 min on 16 vCPUs (AMD EPYC).", "r²SCAN DFPT permittivity and Born charges with their ground state (9 atoms, 36 k-points): 45 s on 4 vCPUs (AMD EPYC).", "r²SCAN DFPT permittivity and Born charges with their ground state (9 atoms, 144 k-points, further k-points of its own for the field's response): 28 s on 16 vCPUs (AMD EPYC).", "Together these used 62 vCPU-minutes."]}}